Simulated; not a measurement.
{"formula": "Cu15Zn", "space_group": "P4/mmm", "property": "relaxed structure and formation energy", "method": {"name": "r²SCAN", "program": "dft", "known_error": "On alloys and other crystals with few anions or none in our tests, it missed measured formation enthalpies by 0.05 eV per atom and volumes by 1.5% on average. Its competing phases and elements may have used any of our builds. Put on one zero, their energies agreed within 0.13 meV per atom in nine of ten, but about one magnetic run in fifty ended in another state."}, "notes": ["A learned potential took the relaxation's first steps, and DFT finished it. No distortion of lower symmetry was looked for, except any that an order of spins or orbitals brings, so the crystal may be unstable against one.", "The hull is built from a list of measured and predicted phases of these elements, in the same method. Most of those were relaxed by a learned potential and then loosely by DFT, which in a few left the potential's cell as it was.", "In our tests the cohesive energies of 22 transition metals missed by 0.4 eV per atom on average, and a compound carries its elements' errors in proportion.", "The states at the Fermi level are averaged over about 0.1 eV.", "A label such as Cu1 counts that element's sites, in the structure's order.", "The formation energy is relative to fcc Cu and hcp Zn."], "structure": {"cell": {"a": 3.588, "c": 14.367}, "sites": [["Cu", "1a", 0, 0, 0], ["Cu", "1b", 0, 0, 0.5], ["Cu", "1c", 0.5, 0.5, 0], ["Cu", "2g", 0, 0, 0.2481], ["Cu", "2h", 0.5, 0.5, 0.2475], ["Cu", "4i", 0, 0.5, 0.1239], ["Cu", "4i", 0, 0.5, 0.3721], ["Zn", "1d", 0.5, 0.5, 0.5]], "relaxed_in": "r²SCAN", "before_relaxation": {"source": "a guess, made by putting other elements into another crystal's structure, and relaxing or resizing it with learned potentials", "space_group": "P4/mmm", "cell": {"a": 3.589, "c": 14.397}, "sites": [["Cu", "1a", 0, 0, 0], ["Cu", "1b", 0, 0, 0.5], ["Cu", "1c", 0.5, 0.5, 0], ["Cu", "2g", 0, 0, 0.2488], ["Cu", "2h", 0.5, 0.5, 0.248], ["Cu", "4i", 0, 0.5, 0.1244], ["Cu", "4i", 0, 0.5, 0.3726], ["Zn", "1d", 0.5, 0.5, 0.5]]}}, "values": {"formation_energy_eV_per_atom": -0.018, "energy_above_hull_meV_per_atom": 1, "cohesive_energy_eV_per_atom": 3.76, "band_gap_eV": 0.0, "states_at_fermi_level_per_eV_per_atom": 0.29, "unenhanced_sommerfeld_coefficient_mJ_per_K2_per_mol_of_atoms": 0.67, "density_g_per_cm3": 9.15, "volume_Å3_per_atom": 11.56, "magnetic_order": "none", "dimensions_of_bonding": 3, "is_polar": false, "nearest_neighbours_Å": {"Cu–Cu": 2.52, "Cu–Zn": 2.54}, "neighbours": {"Cu1, Cu3, Cu4, Cu5 and Cu6": "12 Cu at 2.52 to 2.54 Å [cuboctahedron]", "Cu2": "4 Zn at 2.54 Å and 8 Cu at 2.57 Å [cuboctahedron]", "Cu7": "10 Cu (4 at 2.53, 4 at 2.54 and 2 at 2.57 Å) and 2 Zn at 2.57 Å [cuboctahedron]", "Zn": "12 Cu (4 at 2.54 and 8 at 2.57 Å) [cuboctahedron]"}, "shortest_distances_of_other_pairs_Å": {"Zn–Zn": 3.59}, "lowest_mixture_of_other_formulas": [{"formula": "Cu", "share_of_atoms": 0.75}, {"formula": "Cu3Zn", "space_group": "Pm-3m", "share_of_atoms": 0.25, "formation_energy_eV_per_atom": -0.076, "structure_is_by_analogy": true}], "energy_above_that_mixture_meV_per_atom": 1}, "notes_on_the_results": {"notes": ["An estimate puts this formula's other structure higher. It rests on a stored DFT result in the DFT code's r²SCAN+rVV10, shifted by a fit to the scale of the DFT code's r²SCAN. Only the shift depends on a structure that a learned potential relaxed. The nearest is in space group P-6m2, and is estimated to lie about 10 meV per atom higher.", "The relaxed crystal is itself among the listed phases, one built by analogy with a form of Cu₁₂Au₃Zn.", "No lower state came from starting with parallel spins."]}, "run_times": {"relaxation_and_ground_state": ["The learned potential PET-MAD, first guess at the structure, which DFT may not use (16 atoms): 14 s on 4 vCPUs (AMD EPYC).", "r²SCAN single point, 4 runs (16 atoms): from 15 s (50 k-points, spin-polarised) to 34 s (196 k-points, spin-polarised, light settings) on 4 vCPUs (Intel Xeon), summing to 1.7 min.", "r²SCAN single point (16 atoms, 1,176 k-points): 24 s on 16 vCPUs (Intel Xeon).", "r²SCAN relaxation (16 atoms, 256 k-points, 5 steps): 17 s on 16 vCPUs (Intel Xeon).", "r²SCAN single point with band energies (16 atoms, 256 k-points, bands at 141 k-points): 18 s on 16 vCPUs (Intel Xeon).", "Together these used 23 vCPU-minutes."]}}